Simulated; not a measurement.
{"formula": "TbNi10Si2", "space_group": "P4/nmm", "property": "optical response and colour of a metal", "method": {"name": "r²SCAN", "program": "our DFT code", "known_error": "In our tests on 21 metals, its reflectance near 633 nm missed the measured one by 4 percentage points in the median, but by 19 to 28 in copper, TiN and AuAl₂, and in an earlier test by 38 in VN."}, "notes": ["The spectrum is that of independent particles, without local fields or spin–orbit coupling. The free electrons' damping isn't calculated, but taken as 0.1 eV. The transitions between bands are smeared by 0.1 eV, and their lifetimes, which would smooth peaks and dips, are left out.", "A reflectance is a flat surface's at normal incidence, and the colour is that of its mirror reflection in daylight. They and ε are means over polarisations. The film is free-standing and has that mean ε, and the sunlight is AM1.5G. The sphere is far smaller than the wavelength, and a value for a range is a mean over photon energy.", "These are the figures of the magnetic order that is given, and can change much with that order. The plasma energy and colour can be far off if the moments are false. The 4f electrons of Tb are held in the core, so every transition from or to them is missing.", "The lowest plasmon is taken as the first energy at which ε₁ rises through zero with an ε₂ under 2, or under 5 if that zero is sharp. The strongest peak of energy loss can lie far higher. Over 8 eV ε₁ often grazes zero, so the plasmon can be many eV wide, and another zero could have counted. Its energy hasn't been tested against measurement.", "The remaining notes are on the crystal's structure and ground state.", "Tb is calculated as trivalent, with its 4f electrons held in the core, so their moment and levels are left out. Its PAW file is pslibrary's, regenerated with an added f projector that was set by agreement with VASP."], "caution": "The crystal's structure or ground state is in some doubt; see the notes after the results.", "structure": {"origin_choice": 2, "cell": {"a": 8.097, "c": 4.635}, "sites": [["Tb", "2c", 0.25, 0.25, 0.2194], ["Ni", "4d", 0, 0, 0], ["Ni", "8i", 0.25, 0.0245, 0.7285], ["Ni", "8i", 0.25, 0.6035, 0.2378], ["Si", "4e", 0, 0, 0.5]], "relaxed_in": "r²SCAN", "starting_structure": "a measured one from the Crystallography Open Database"}, "values": {"unscreened_plasma_energy_of_free_electrons_eV": 2.9, "least_unscreened_plasma_energy_over_polarisations_eV": 2.65, "polarisation_of_plasmon_and_onset": "across c", "lowest_plasmon_eV": 15.79, "interband_onset_eV": null, "reflectance_percent": {"450 nm": 60, "550 nm": 61, "633 nm": 60, "650 nm": 61}, "permittivity_at_633_nm": {"ε1": -5.0, "ε2": 24}, "interband_ε2": {"0.5 eV": 91, "0.75 eV": 65, "1 eV": 46, "1.25 eV": 34, "1.5 eV": 28, "2 eV": 23, "3 eV": 12, "5 eV": 5.8}, "plasmonic_quality_−ε1/ε2_at_633_nm": 0.21, "colour_CIELAB": {"L*": 82, "a*": -1, "b*": 1, "C*": 1}, "sunlight_absorbed_by_an_opaque_piece_percent": 36, "daylight_through_a_10_nm_film_percent": 20, "width_of_hyperbolic_range_eV": 0.0, "absorption_of_a_small_sphere_in_water_um2_per_um3": {"400 to 700 nm": 15, "700 to 1350 nm": 4.5}, "mean_interband_ε2_from_800_to_2500_nm": 49}, "ground_state": {"method": "r²SCAN", "program": "our DFT code", "energy_above_hull_meV_per_atom": 16, "magnetic_order_without_4f_moments": "ferromagnetic", "kind_of_order_is_decided_in_this_method": false}, "notes_on_the_results": {"notes": ["The free electrons' plasma energy is 2.90 eV (3.0 across c and 2.7 along c). The plasmon is given for light polarised across c, where the crystal conducts best. That polarisation's ε₁ first rises through zero at 6.21 eV, but with an ε₂ of 4.7 that is too damped to count as a plasmon. With such a loss a zero counts only if its width is under a fifth of its energy, and this one's width is more than that energy. The lowest zero that is sharp, or has little loss, is the plasmon at 15.79 eV.", "For light polarised across c, the ε₂ of the transitions between bands is already over 1 at 0.3 eV, the lowest energy that is looked at, so no onset is given. A clear window, in which it stays under 1 just above the plasmon, is looked for only where the plasmon lies under 5 eV.", "At 633 nm, depending on the polarisation, it reflects 59% across c and 63% along c, a contrast of 4 points.", "The absorption of a small sphere of it in water has no strong, clear peak between 0.5 and 5 eV, but rises to 78 μm² per μm³ by 5 eV. The sphere's plasmon needs ε₁ near −3.5 and a small ε₂.", "From 6.21 eV to 6.94 eV, ε₁ is negative for one polarisation and positive for another, and that is the widest of several such stretches. But to count as hyperbolic it has to be larger in size than ε₂ in both, and no such range is 0.05 eV wide. Within that stretch it comes nearest at 6.68 eV, where ε is 0.44 + 4.7i across c and −0.60 + 4.4i along c.", "The remaining notes are on the crystal's structure and ground state.", "The magnetic order is undecided, since the lowest states are too close to rank with confidence. DFT often gives a metal weak moments, outside its 4f shells, that the real one lacks, so this one's may not be real. In the real crystal, ordered 4f spins can induce such weak moments, and set their order."]}, "run_times": {"this_property": ["Our DFT code, r²SCAN single point with independent-particle optics (26 atoms, 288 k-points, 72-point k-mesh for the optics, 411 bands, k·p interpolation between the k-points, spin-polarised): 4.2 min on 16 vCPUs (AMD EPYC)."]}}